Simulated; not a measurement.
{"formula": "BeSe", "space_group": "F-43m", "property": "quasiparticle band gap", "method": {"name": "G₀W₀ from r²SCAN, without phonons or spin–orbit coupling, but for the values that name the coupling", "program": "dft", "known_error": "In our tests on 44 semiconductors without heavy atoms, none an oxide, G₀W₀ from r²SCAN missed the measured band gap by 0.15 eV on average, and was more often too wide."}, "notes": ["For the gap with spin–orbit coupling, each band edge is moved as the coupling moves it in r²SCAN.", "Excitons absorb light below this gap: by some tens of meV in a covalent semiconductor, by up to several tenths of an eV in an oxide, and by 1 to 4 eV where molecular ions or separate groups, such as NO₂⁻ or VO₄³⁻, hold them.", "The DFT code gives the quasiparticle levels, and our own scripts extrapolate them in plane waves and k-points and interpolate them onto a denser mesh of k-points."], "structure": {"cell": {"a": 5.163}, "sites": [["Be", "4a", 0, 0, 0], ["Se", "4c", 0.25, 0.25, 0.25]], "relaxed_in": "r²SCAN", "starting_structure": "a calculated one from the Materials Project"}, "values": {"band_gap_eV": 4.28, "gap_type": "indirect", "valence_top_at": "Γ", "conduction_bottom_at": "X", "least_direct_gap_eV": 6.06, "least_direct_gap_at": "Γ", "numerical_error_eV": 0.08, "quasiparticle_weight_at_valence_top": 0.81, "quasiparticle_weight_at_conduction_bottom": 0.83, "gap_between_the_same_states_in_r²SCAN_eV": 3.13, "gap_between_the_same_states_with_bare_exchange_eV": 9.1, "band_gap_with_spin_orbit_eV": 4.14, "least_direct_gap_with_spin_orbit_eV": 5.92}, "measured": ["Measured: band gap 4.0 eV.", "Measured: band gap 4.3 eV (adamantine, 300 K).", "Measured: smallest direct gap 5.5 eV (zincblende, direct gap at zone centre)."], "ground_state": {"method": "r²SCAN", "program": "dft", "energy_above_hull_meV_per_atom": 0, "band_gap_eV": 3.13, "magnetic_order": "none"}, "notes_on_the_results": {"notes": ["On 128 k-points, with the screening and the empty bands cut off at 100 eV, G₀W₀'s gap is an unconverged 3.89 eV. Extrapolating the mesh, from 64 and 128 points, changes that by +0.07 eV. Extrapolating the basis, by runs with harder PAW files and cutoffs of up to 600 eV on a coarser mesh, changes it by +0.32 eV. The numerical error is about ±0.08 eV, mostly from the k-mesh."]}, "run_times": {"this_property": ["G₀W₀@r²SCAN quasiparticle energies with their ground state, 6 runs (2 atoms): from 2 s (16 k-points, 87 bands, 100 eV screening cutoff) to 84 s (16 k-points, 1,158 bands, 600 eV screening cutoff) on 4 vCPUs, summing to 3.2 min.", "r²SCAN single point with band energies (2 atoms, 7×7×7 k-mesh, bands at 9 k-points): 1 s on 4 vCPUs (AMD EPYC).", "r²SCAN+SOC single point with band energies (2 atoms, 7×7×7 k-mesh, with a search for the band edges): 14 s on 4 vCPUs (Intel Xeon).", "Together these used 14 vCPU-minutes."]}}